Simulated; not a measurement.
{"step": "WO2Cl2* → WO2Cl* + Cl*", "covered_by": "CH3*, 6 in the cell, or 4.8 a nm²", "face": "tetragonal WSi₂(112)", "about": "Part of a network of reactions for the thermal atomic layer deposition of WSi2 on itself. The slab was cut from the crystal at rev-vdW-DF2's lattice (a = 3.226, c = 7.858 Å), and is 8.4 Å thick, with its lowest 57% of atoms held and Si outermost. In rev-vdW-DF2 it had the lowest surface energy of 19 endings of 9 low-index faces that aren't polar, each in its smallest cell, at chemical potentials midway between those of the film's equilibria with its two neighbouring solids. In rev-vdW-DF2's tests of this slab with Cl, CO and an adatom, a finer k-mesh than the energies' moved an energy of adsorption by up to 0.005 eV (0.3%), a wider cell (where the site was the same) by 0.04 eV (2.4%), and more held layers by 0.09 eV (5.5%), where the percentages are of those energies' mean size. Its outer atoms shift off their symmetric places, in patterns that lie within 0.02 eV a cell of one another. The film is taken to be this form of the crystal, though it may grow in another, or be amorphous.", "method": "Plane-wave PAW DFT in our DFT code. rev-vdW-DF2 made the structures and vibrations, from starts that learned potentials proposed, and r²SCAN+rVV10, optB88-vdW and RPBE are single points on those structures. optB88-vdW is close kin to rev-vdW-DF2, so their agreement shows little. RPBE has no dispersion, so it binds large fragments too weakly, to the slab and to each other. A star marks what is adsorbed. Energies are electronic, with no zero-point energy unless they say so. PET-MAD ran with D3 dispersion. The slab is W24Si60, with its lowest 48 atoms held, in a cell of 1.24 nm² by 25 Å, with a dipole correction. Its k-mesh is 2×2 shifted for structures and 3×3 for energies, which are extrapolated from a Gaussian smearing of 0.2 eV. Each energy had a search for lower electronic states. rev-vdW-DF2's also tested for a magnet, and the other methods have spin only where it found one. In a bond or a structure the slab's atoms are marked (s) and the layer's (l), and z is from the slab's highest atom under the layer alone. Atoms count as bonded within 1.22 times the sum of their covalent radii plus 0.1 Å, and hollows of different stacking aren't told apart. Wavenumbers are with the slab held still, so by the reduced mass the stretch of a bond to one of its atoms is too low, by up to about half where that atom is much the lighter. The layer is held still too, so the stretch of a heavy atom's bond to one of its light atoms can be several times too low. The layer's copies are spectators, and whatever the equation names is added to them. Every structure has that same count, which stay whole on the slab but are arranged anew, and its energy is taken against the layer alone, as its own search arranged it, which needn't be the lowest way. What is added can squeeze the spectators into the rest of a small cell, which can cost more than on a wide face at this coverage. Only a metal atom that is added, bare or in a complex, may bond to spectators, and not if one of its ligands is their like. Any other bond to one counts as another species, and so as another step. Whether such a layer would form, or last at a process's temperature, isn't tested here. Each reactant and product is at its lowest found, in a cell of its own with the whole layer. But WO2Cl2* was sought by landing the free molecule, so a lower form may lie behind a barrier. A path may pass through such a form, and the values still count from the given one.", "the_layer_alone_in_rev-vdW-DF2": {"copies_by_their_bonds": {"C to 1 Si": 6}}, "search": "The learned potential PET-MAD began 18 scans and 40 guesses with the bonds half made, tried tops in 80 further arrangements of the spectators, and refined the lowest. Another search began from a low pose of WO2Cl2* that DFT had relaxed, and DFT also tried pulling that apart. DFT tried only the lowest few paths, and a lower one may exist. Moves between sites, of the spectators too, are taken to be faster than the step.", "known_errors": ["Against 15 barriers of small molecules on Ru, Rh, Ir and NiAl, derived from measurements (three are those of functionals that match molecular beams, one of them RPBE), the mean absolute error was 0.41 eV (46% of the mean size) in rev-vdW-DF2, 0.50 (55%) in r²SCAN+rVV10, 0.35 (39%) in optB88-vdW and 0.16 (18%) in RPBE. On average rev-vdW-DF2 put the 7 from the gas 0.56 eV (77%) too low, the 5 splittings on the surface 0.29 eV (31%) too low and the 3 recombinations 0.28 eV (22%) too high. In rev-vdW-DF2, 29 differences between them of over 0.2 eV (0.87 on average) were 58% off, and 86% had the right sign. So rev-vdW-DF2 missed our pass mark (0.2 eV and 25%, with differences under 50% off and 85% right in sign). RPBE met it. Trends between faces are barely tested. No measured case had a halogen, a precursor or a large ligand, or was on Mo or a silicide.", "In all 26 whole reactions that were checked against tabulated enthalpies (of metal halides, carbonyls and RuO₄), all four methods put the way from the gaseous precursor to the film too far uphill, by a mean 1.6 to 1.9 eV a molecule (47% to 57% of the mean size). Their spread doesn't show this error, and how it's shared among the steps is unknown.", "That check is of clean faces. Among spectators only two values were checked, water's binding among O on Ru and CO's barrier to burning among O on Rh (with 0.44 of a layer, against the measured 0.5), and the mean absolute error was 0.18 eV (20% of the mean size) in rev-vdW-DF2, 0.33 (37%) in r²SCAN+rVV10, 0.18 (21%) in optB88-vdW and 0.27 (30%) in RPBE. These are too few for a pass.", "A lower arrangement may exist. A fragment that is no step's reactant has seldom had such a start.", "Of 161 random states and tops on covered faces, a search twice as long from another seed found one lower by over 0.1 eV for 29 (18%), by 1.12 eV at most, and only a higher one for 25. It found one for 1 of the 2 that had none.", "In 14 random cases with no spin in the narrower cells, VASP's r²SCAN+rVV10 gave the saddles' heights over their two ends within 0.008 eV of this program's on average (1.0% of their mean size), and 0.04 eV at worst."], "outcome": "The top is a saddle that was converged on DFT's forces, with a negative curvature along its mode. DFT relaxations from its two sides gave the structures before and after it. Those could stop at 0.05 eV/Å, so either may be a shelf and no true minimum.", "top_above_the_reactants_eV": {"covered": {"rev-vdW-DF2": 1.19, "r²SCAN+rVV10": 1.41, "optB88-vdW": 1.06, "RPBE": 0.82, "range": "0.59 eV, 53% of their mean size (0.35 eV without RPBE)"}, "clean": {"r²SCAN+rVV10": 0.78, "optB88-vdW": 0.74, "RPBE": 0.47}}, "top_above_the_free_molecule_eV": {"covered": {"rev-vdW-DF2": 0.06, "r²SCAN+rVV10": -0.03, "optB88-vdW": -0.21, "RPBE": 2.17, "range": "2.38 eV, 385% of their mean size (0.27 eV without RPBE)", "signs": "differ"}, "clean": {"r²SCAN+rVV10": -2.54, "optB88-vdW": -2.23, "RPBE": -0.98}}, "rise_of_the_top_from_the_clean_face_eV": {"r²SCAN+rVV10": 2.51, "optB88-vdW": 2.03, "RPBE": 3.15, "signs": "agree"}, "entrance": {"about": "A rough estimate of what it costs to get through the layer. PET-MAD pressed the molecule through the layer onto the slab and lifted it off in several ways, and DFT relaxed only the highest point of the lowest one or two, with the height of its centre held and springs that keep its bonds from stretching far, which can raise it. A point whose layer then moved by over 0.8 Å is passed over, so the easiest way in may be lower. It lay 3.0 Å from the slab. That is no saddle, it includes any rearranging of the layer, and the factor has no entropy. The layer moved by up to 0.7 Å in that relaxation, so a point further in may lie higher.", "above_the_free_molecule_eV": {"rev-vdW-DF2": 0.41, "r²SCAN+rVV10": 0.37, "optB88-vdW": 0.22, "RPBE": 1.95, "range": "1.73 eV, 235% of their mean size (0.19 eV without RPBE)", "signs": "agree"}, "°C": [200, 300, 400], "log10_Boltzmann_factor": {"rev-vdW-DF2": [-4.4, -3.6, -3.1], "r²SCAN+rVV10": [-4.0, -3.3, -2.8], "optB88-vdW": [-2.3, -1.9, -1.6], "RPBE": [-20.7, -17.1, -14.6], "range": [18.4, 15.2, 13.0], "range_without_RPBE": [2.1, 1.7, 1.5]}}, "rates": {"about": "By transition-state theory, at kT/h over the highest in free energy of the top and the two sides, with no tunnelling, diffusion or count of equivalent paths. Where two fragments meet, a constant is per site, and is to be multiplied by both coverages. The adsorbate's atoms vibrate harmonically on a rigid slab, with imaginary modes and those under 50 cm⁻¹ raised to that, which understates the entropy of what is loosely bound. They leave out the layer's own vibrations and the entropy of its arrangements. The products apart have no energy here, so no rise to them is counted.", "°C": [200, 300, 400], "forward": {"rev-vdW-DF2_zero_point_change_to_the_top_eV": -0.01, "rev-vdW-DF2_prefactor_over_the_top_at_300_°C_per_s": "7.5e+12", "log10_rate_constant_per_s": {"rev-vdW-DF2": [0.2, 2.5, 4.0], "r²SCAN+rVV10": [-2.1, 0.5, 2.4], "optB88-vdW": [1.7, 3.6, 5.0], "RPBE": [4.2, 5.8, 6.8], "range": [6.3, 5.3, 4.4], "range_without_RPBE": [3.8, 3.1, 2.6]}}, "from_the_gas": {"about": "Of an ideal gas that is trapped at every collision, and then either leaves or takes this step, on 15 sites a nm². It assumes a free way to where the path begins, which may be a ready hole in the layer, so the real chance may be orders of magnitude lower, as by the entrance's factor.", "collisions_per_site_and_s_at_10_Pa": [4800.0, 4300.0, 4000.0], "log10_chance_per_collision_if_the_way_in_is_free": {"rev-vdW-DF2": [-6.8, -6.5, -6.3], "r²SCAN+rVV10": [-5.8, -5.7, -5.6], "optB88-vdW": [-4.0, -4.2, -4.3], "RPBE": [-29.4, -25.1, -22.1], "range": [25.4, 20.9, 17.8], "range_without_RPBE": [2.8, 2.3, 2.0]}}}, "in_rev-vdW-DF2": {"apart": {"WO2Cl2*": "W to 2 Si and 1 W; O to 1 Si (×2)", "Cl*": "Cl to 1 Si"}, "along_the_path": {"before": {"eV_against_the_top_on_the_structures_mesh": -0.54, "parting_W1–Cl2_Å": 2.7, "bonded": "W to 2 Si and 1 W; Cl to 1 Si; O to 1 Si"}, "top": {"eV_against_the_top_on_the_structures_mesh": 0.0, "parting_W1–Cl2_Å": 4.34, "bonded": "W to 2 Si and 1 W; Cl to 1 Si; O to 1 Si"}, "after": {"eV_against_the_top_on_the_structures_mesh": -0.68, "parting_W1–Cl2_Å": 4.58, "bonded": "W to 3 Si and 1 W; Cl to 1 Si; O to 1 Si (×2)"}}, "at_the_top": {"bonds_to_the_slab_Å": {"W1–W(s)": [2.64], "W1–Si(s)": [2.71, 3.02], "Cl2–Si(s)": [2.11], "O5–Si(s)": [1.73]}, "own_bonds_Å": {"W1–Cl3": 2.3, "W1–O4": 1.72, "W1–O5": 1.87}, "bader_charge_e": -1.56, "bader_charges_e": {"W1": 1.82, "Cl2": -0.72, "Cl3": -0.53, "O4": -0.86, "O5": -1.28}, "work_function_eV": {"the_layer_alone": 4.12, "with_it": 4.67}, "wavenumbers_cm-1": "28 64 78 95 104 128 133 168 234 281 298 364 515 674 950", "to_the_nearest_spectators_Å": ["O5–H(l) 2.41", "O5–H(l) 2.41", "Cl3–H(l) 2.71"]}}, "notes": ["In RPBE the reactant lies above the free molecule at this structure, so barriers and rates from that state mean little there."], "doubts": ["Some of these results are doubtful; see the notes after them."], "notes_on_the_results": {"doubts": ["WO2Cl2*, with the layer, moves an atom of the slab by about 1.64 Å, so it doesn't simply lie on the face as that was cut.", "On PET-MAD 13 of 112 starts of WO2Cl2* on the clean face broke up, so it may split as it lands. Its state is only the lowest that stayed whole.", "On a rigid slab the saddle has no imaginary mode, so its lowest one is left out of the rates.", "The top, with the layer, moves an atom of the slab by about 1.19 Å, so it doesn't simply lie on the face as that was cut."]}, "run_times": ["a search for a fragment's layers with the learned potential PET-MAD (156 atoms): 7,983 s on 16 vCPUs (AMD EPYC).", "anneals by molecular dynamics, and relaxations with a learned potential, and not DFT (108 atoms): 103 s on one shared H100.", "relaxations with a learned potential, and not DFT (108 atoms): 1 s on one shared H100.", "rev-vdW-DF2 relaxation of a slab in our DFT code, 2 runs (108 atoms): 119 to 356 s each on 16 vCPUs (AMD EPYC, Intel Xeon).", "rev-vdW-DF2 single point on a slab in our DFT code, with a search for lower electronic states, 3 runs (108 to 113 atoms): 27 to 310 s each on 16 vCPUs (AMD EPYC).", "a search for a fragment's poses with the learned potential PET-MAD (89 atoms): 1,208 s on 16 vCPUs (AMD EPYC).", "a search for a step's saddles with the learned potential PET-MAD, 3 runs (89 to 113 atoms): 828 to 3,756 s each on 16 vCPUs (AMD EPYC, Intel Xeon).", "a search for a fragment's poses among spectators with the learned potential PET-MAD (113 atoms): 1,753 s on 16 vCPUs (Intel Xeon).", "rev-vdW-DF2 search for a saddle and its ends in our DFT code, with the learned potential PET-MAD choosing the steps, 3 runs (113 atoms): 657 to 4,182 s each on 16 vCPUs (AMD EPYC, Intel Xeon).", "r²SCAN+rVV10 single point on a slab in our DFT code, with a search for lower electronic states, 2 runs (108 to 113 atoms): 169 to 438 s each on 16 vCPUs (AMD EPYC, Intel Xeon).", "optB88-vdW single point on a slab in our DFT code, with a search for lower electronic states, 2 runs (108 to 113 atoms): 63 to 93 s each on 16 vCPUs (AMD EPYC, Intel Xeon).", "RPBE single point on a slab in our DFT code, with a search for lower electronic states, 2 runs (108 to 113 atoms): 38 to 45 s each on 16 vCPUs (AMD EPYC).", "rev-vdW-DF2 force constants of an adsorbate by finite differences in our DFT code (113 atoms): 600 s on 16 vCPUs (Intel Xeon)."]}